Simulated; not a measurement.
{"formula": "LiNbO3", "space_group": "R-3", "property": "point defect", "of": {"defect": "Nb on Li's site"}, "method": {"name": "DD-RSH-CAM supercell at one k-point, with the atoms held where r²SCAN left them after a search in PBEsol, and corrected for its size", "program": "VASP 6.6.1, with our DFT code for the band gap and the permittivities, and pydefect 0.10.1 for the correction", "known_error": "This sort of defect wasn't checked systematically, but donors' levels deeper than 0.1 eV were 0.4 eV from measured ones on average, and anion vacancies' 0.2 eV."}, "notes": ["Charges from +4 to −4 were calculated, in a supercell of 80 atoms whose images lie 10.4 Å apart. There, at one mean-value k-point, away from Γ, VASP relaxed 39 defect structures with PBEsol, and then, with r²SCAN, the best at each charge that the defect held. A relaxation stops, often at its first step in the second functional, once it is predicted to gain under 4 meV more in the first or 8 meV in the second, and that gain is counted. One that runs out of steps may have up to 50 meV left. The size correction (after Kumagai and Oba) uses a static permittivity of 11 to 27 by axis.", "Where Nb has a partly filled d or f shell, its levels are less sure, since its structures and spins come from semilocal functionals, and a hybrid too can misplace such a shell.", "Each charge's spin was chosen at a k-point that splits degenerate levels, and in PBEsol unless another came close there, so a higher one may be the true one. Only the nearest neighbours are listed, so longer bonds may be left out.", "The remaining notes are on the crystal's structure and ground state.", "A real form can lie above another if it is made at high pressure or temperature. DFT can also misrank two forms, as r²SCAN puts rutile above anatase, and hcp Co above bcc.", "In a wide-gap oxide of Ti, V, Nb, Ta, Mo or W, the gap in r²SCAN is typically 0 to 15% below the measured edge of absorption, by our tests."], "caution": "Some of these results are doubtful; see the notes after them.", "structure": {"cell": {"a": 5.209, "c": 14.218}, "sites": [["Li", "6c", 0, 0, 0.1432], ["Nb", "6c", 0, 0, 0.3562], ["O", "18f", 0.0289, 0.3173, 0.2556]], "relaxed_in": "r²SCAN", "starting_structure": "a measured one from the Crystallography Open Database"}, "values": {"host_band_gap_eV": 6.84, "stable_charges": [4, 3, 2, -2, -3, -4], "further_charges_may_be_stable": true, "transition_levels": [{"charges": "+4/+3", "above_valence_band_eV": 4.21, "below_conduction_band_eV": 2.64}, {"charges": "+3/+2", "above_valence_band_eV": 4.97, "below_conduction_band_eV": 1.88}, {"charges": "+2/-2", "above_valence_band_eV": 5.35, "below_conduction_band_eV": 1.49}, {"charges": "-2/-3", "above_valence_band_eV": 5.57, "below_conduction_band_eV": 1.27}, {"charges": "-3/-4", "above_valence_band_eV": 6.01, "below_conduction_band_eV": 0.84}]}, "ground_state": {"method": "r²SCAN", "program": "our DFT code", "energy_above_hull_meV_per_atom": 31, "magnetic_order": "none"}, "notes_on_the_results": {"notes": ["VASP then ran DD-RSH-CAM on nine of the defect's structures and on the perfect cell, with the atoms held. Those are the states that were stable in r²SCAN or might become so, with any other spin that lay lowest in PBEsol but that neither of the two could hold, and the hybrid hasn't tested any other charge. The valence-band top is the perfect cell's highest level, moved by r²SCAN's step from its k-point to the true top, and the gap of 6.8 eV is DD-RSH-CAM's by our DFT code. DD-RSH-CAM's share of exact exchange falls from 100% at short range to 24% at long range, which is the inverse of the crystal's electronic permittivity, and is half way between at 0.3 Å. Where a band edge is made of d levels whose shell isn't full, DD-RSH-CAM's gap can be far too wide: by 1 to 3 eV in the monoxides from MnO to NiO (Liu et al., 2020, J. Phys.: Condens. Matter 32, 015502). In our tests it is 0.7 eV too wide in TiO₂, whose shell is empty, and in LiCoO₂, whose cobalt has no moment, it is 6.5 eV where HSE06 gives 4.2.", "As the Fermi level rises through the gap, the defect's charge goes from +4 to +3, then +2, then −2, then −3, then −4. (+4/+3) lies 4.21 eV above the valence-band top and 2.64 eV below the conduction-band bottom. (+3/+2) lies 4.97 eV above the valence-band top and 1.88 eV below the conduction-band bottom. (+2/−2) lies 5.35 eV above the valence-band top and 1.49 eV below the conduction-band bottom. It takes more than one electron at once (negative U), and there the charge +1 lies 0.21 eV higher, 0 lies 0.24 eV higher and −1 lies 0.02 eV higher. (−2/−3) lies 5.57 eV above the valence-band top and 1.27 eV below the conduction-band bottom. (−3/−4) lies 6.01 eV above the valence-band top and 0.84 eV below the conduction-band bottom.", "Counting from the valence-band top, the study from r²SCAN's energies, in HSE06's gap of 5.5 eV, has (+4/+3) at 3.65 eV; (+3/+2) at 3.97 eV; (+2/+1) at 4.27 eV; (+1/−2) at 4.40 eV; (−2/−3) at 4.67 eV; (−3/−4) at 4.85 eV. That puts (+4/+3) 1.85 eV, (+3/+2) 1.53 eV, (+2/+1) 1.23 eV, (+1/−2) 1.10 eV, (−2/−3) 0.83 eV and (−3/−4) 0.65 eV below HSE06's conduction-band bottom.", "At a charge of +4, it has 6 O at 1.95 to 2.10 Å, where Li had 6 O at 2.14 to 2.25 Å. At a charge of +3, with one unpaired electron and 86% of the atoms' spin on one Nb, it has 6 O at 1.96 to 2.13 Å, where Li had 6 O at 2.14 to 2.25 Å. At a charge of +2, with two unpaired electrons and 76% of the atoms' spin on one Nb, it has 6 O at 2.04 to 2.15 Å, where Li had 6 O at 2.14 to 2.25 Å. At a charge of −2, it has 6 O at 2.03 to 2.17 Å, where Li had 6 O at 2.14 to 2.25 Å, and lies 0.3 Å off the site. At a charge of −3, with one unpaired electron and 60% of the atoms' spin on one Nb, it has 6 O at 2.05 to 2.18 Å, where Li had 6 O at 2.14 to 2.25 Å, and lies 0.3 Å off the site.", "At a charge of 0, DD-RSH-CAM leaves a force of 1.4 eV/Å, net of any in the perfect cell, on an atom of a localised state that misses being stable by 0.24 eV, so that state might gain up to some tenths of an eV by relaxing.", "In the study in r²SCAN, the last electron at a charge of −3 and −4 is bound hardly more deeply, if at all, than one that traps itself in the perfect crystal, which gains 0.84 eV with its self-interaction avoided. So it may belong or pass to the host, and those charges may not be stable.", "The remaining notes are on the crystal's structure and ground state.", "The crystal lies 31 meV per atom above another structure of this formula, a measured one (COD 2101175) in space group R3c."]}, "run_times": {"this_property": ["Our DFT code, r²SCAN DFPT permittivity and Born charges with their ground state (10 atoms, 98 k-points, further k-points of its own for the field's response): 5 s on 16 vCPUs (AMD EPYC).", "Our DFT code, RPA@r²SCAN dielectric matrix at one q-point with its ground state (10 atoms, 4 k-points, 1,000 empty bands, 150 eV screening cutoff): 8 s on 16 vCPUs (AMD EPYC).", "Our DFT code, DD-RSH-CAM single point (10 atoms, 4×4×4 k-mesh): 18 s on 16 vCPUs (AMD EPYC).", "Our DFT code, DD-RSH-CAM's screened stand-in single point with band energies (10 atoms, 4×4×4 k-mesh, bands at 3 k-points): 26 s on 16 vCPUs (AMD EPYC).", "Our DFT code, r²SCAN single point (10 atoms, 98 k-points): 4 s on 4 vCPUs (AMD EPYC).", "Our DFT code, HSE06 single point with band energies (10 atoms, 4×4×4 k-mesh, bands at 3 k-points): 20 s on 16 vCPUs (AMD EPYC).", "Our DFT code, r²SCAN single point with band energies (10 atoms, 196 k-points, bands at 4 k-points): 6 s on 4 vCPUs (AMD EPYC).", "Our DFT code, r²SCAN DFPT Γ-point phonons, permittivity and Born charges with their ground state (10 atoms, 98 k-points, further k-points of its own for the field's response): 13 s on 16 vCPUs (AMD EPYC).", "pydefect, finite-size charge corrections, 51 runs: 2 to 4 s each on 4 vCPUs, summing to 2.0 min.", "Its runs, timed or not, include those on the perfect crystal, and the semilocal search for the defect's structures."]}}